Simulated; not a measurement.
{"material": "amorphous SiO₂/largely crystalline HfO₂ with an oxide layer of Ho, at 10.9×10¹⁴ cations/cm²", "family": "thinner and thicker dipole layers between amorphous silica and largely crystalline hafnia", "design": {"dopant": "Ho", "codopant": null, "share": 50, "cations": 12}, "added_cations_1e14_per_cm2": {"Ho": 10.88}, "method": "Learned potentials made this structure. NEP89 quenched the two films, and PET-MAD relaxed them, and then, with every mass set to 25 u, melted the middle of the stack at 5000 K, held it at 3200 K for 4.5 ps, cooled it to 1400 K in 9 ps and then to 100 K, and relaxed it. r²SCAN in our DFT code at 500 eV (PAW, Γ point, dipole correction) then relaxed it for up to 12 steps, towards 0.12 eV/Å. Atoms tagged 0 stayed where the potentials put them, and those tagged 2 moved as one body. The undoped stacks' and crystalline oxides' values were calculated beforehand in our DFT code, with the same PAW files. A threshold shift is the vacuum step of a blank, which is the same stack with a layer of HfO₂, less this stack's. The learned potential is poor for open 4f shells, so it melted Y in place of Ho, and only the DFT relaxation tells the two apart. There Ho is trivalent, with its 4f electrons held in the core, so their levels are left out of the gap. The blank's layer has as many cations as this one. What HSE06 adds to the blank is taken from a blank with eight. No cell was tested for whether bonds still join the silica to the hafnia.", "check_against_measurements": "At this dose the method failed its check. With La, Al and Y, mean shifts from the blank were 0.37 V off, where predicting no shift gives 0.29, though the three came out in the measured order. From the stack with no layer, which wasn't the check's zero, they were 0.20 V off. The measured values were interpolated or scaled from other doses, and the other elements and quantities are unchecked at this one. No measured shift was compared for Ho.", "limits": "There is no silicon channel, gate metal or fixed charge, and the layer was put at the interface by hand. The potentials have no explicit long-range electrostatics. PET-MAD's energies favour large dipoles more than r²SCAN's do, so it probably exaggerates differences between layers. The slab's free faces can set its gap. The melt's height is fixed by an assumed volume for each oxide, which the added thickness mostly repeats.", "note": "This is one small glass. Its step scatters from glass to glass by 0.6 to 1.2 V, depending on the layer, so only the mean of many is a prediction. A state's shares are as our DFT code divides it among the atoms, and another division would give other shares.", "caution": "Some of these results are doubtful; see the notes after them.", "zero_of_the_shifts": "The blank only adds HfO₂ to HfO₂, which should shift nothing, yet its vacuum step lies 0.41 ± 0.05 V from that of the stack with no layer, for an unknown cause. So the zero of these shifts is unsure by about that much, and those from the blank were mostly more negative than the measured ones.", "threshold_shift_of_all_cells_V": {"mean": -0.715, "standard_error": 0.075, "cells": 128, "mean_from_the_stack_with_no_layer": -0.305}, "r2SCAN": {"vacuum_step_hafnia_less_silica_eV": -1.24, "slab_gap_eV": 4.189, "highest_filled_state_shares": {"O": 0.95, "Si": 0.01, "Hf": 0.01, "Ho": 0.03}, "lowest_empty_state_shares": {"O": 0.4, "Si": 0.0, "Hf": 0.6, "Ho": 0.0}, "threshold_shift_V": -0.805, "largest_force_left_eV_per_angstrom": 0.119, "dopants": {"Ho": {"effective_coordination_number": 5.26, "oxygen_bond_angstrom": 2.262, "share_of_its_oxygens_on_Si": 0.45, "share_of_its_oxygens_on_Hf": 0.47}}, "Si_O_Si_bridges": 40, "oxygens_on_one_Si": 16, "O_O_bonds": 0}, "structure_from_the_learned_potentials": {"cell_angstrom": [10.5, 10.5, 30.0], "elements": "O O O O Si O O Si O O O Si O O Si O O Si O O O O O O O O O O Si O Si O Si O O Si O Si O O O O Si O Si O O Si O O Si Si Si O O Si O O O O O Si Si O Si Si O Si Si Si O O O O O O O O O O Hf Hf Hf Hf Hf O Hf O O Hf Hf O O O O O O O O Hf O O O Hf Hf O Hf O O Hf Hf O Hf O O Hf O O O O O O Hf O O Hf Hf Hf O O Hf Hf Hf O Hf O O O O O O O O O O O O O O O Ho O O O O Ho O O Ho Ho O Ho Ho Ho O O Ho Ho Ho Ho Ho O O O", "tags": "010000101011000010001100101101100111011101101010101010001111111000110110212121212221211122121222221122121221111222212111122112112111222211111221111111111111111111111111111111", "positions_angstrom": [[1.927, 1.31, 7.434], [6.384, 6.973, 11.546], [3.949, 4.829, 5.663], [0.362, 1.265, 5.313], [1.901, 1.433, 5.801], [4.692, 8.739, 5.178], [8.68, 5.606, 11.287], [2.369, 4.428, 5.792], [1.489, 3.792, 14.955], [0.579, 6.617, 7.236], [4.71, 8.197, 14.873], [9.584, 4.364, 10.681], [9.398, 4.539, 7.014], [5.057, 4.369, 7.863], [8.849, 8.543, 5.858], [2.846, 0.21, 5.286], [10.409, 9.587, 11.966], [0.757, 1.27, 8.55], [10.086, 7.746, 5.137], [2.122, 8.178, 5.658], [8.481, 3.155, 10.713], [0.264, 3.893, 11.702], [7.41, 8.107, 5.225], [7.438, 3.297, 8.239], [5.309, 2.624, 9.784], [5.612, 6.641, 6.472], [4.844, 8.077, 9.554], [3.06, 0.071, 13.703], [5.364, 5.053, 6.432], [10.423, 5.517, 15.915], [3.204, 1.296, 12.608], [6.166, 9.104, 7.297], [8.04, 3.655, 6.762], [3.773, 2.596, 13.384], [10.295, 4.936, 9.316], [8.896, 8.18, 9.018], [9.86, 1.13, 7.746], [1.515, 5.314, 15.606], [1.719, 1.687, 12.008], [0.914, 2.507, 9.582], [2.357, 2.89, 5.239], [8.716, 9.633, 9.772], [7.34, 6.117, 10.539], [6.804, 4.389, 5.951], [0.174, 9.457, 16.718], [1.598, 4.3, 7.248], [3.759, 6.668, 11.694], [5.981, 8.136, 5.989], [6.778, 1.178, 11.309], [1.528, 5.65, 5.038], [5.418, 1.124, 10.418], [9.491, 1.085, 6.158], [6.066, 3.765, 8.964], [8.904, 10.156, 5.707], [3.611, 9.394, 7.484], [0.962, 7.053, 5.719], [4.131, 0.887, 11.343], [10.362, 7.95, 9.738], [7.761, 7.064, 9.33], [0.807, 10.456, 9.53], [6.323, 4.946, 10.07], [7.616, 2.446, 11.952], [4.869, 7.716, 11.155], [8.875, 8.168, 7.432], [4.966, 9.235, 8.376], [0.256, 5.11, 7.752], [2.833, 3.862, 10.95], [1.521, 2.993, 11.037], [3.306, 9.262, 5.885], [10.293, 9.501, 10.381], [5.364, 0.073, 9.207], [8.444, 2.309, 5.938], [2.652, 6.668, 24.9], [2.707, 0.68, 21.223], [2.648, 1.419, 24.903], [7.756, 5.801, 14.939], [6.15, 9.108, 24.959], [0.887, 5.497, 19.17], [4.397, 1.458, 22.949], [4.535, 1.487, 15.762], [9.65, 5.297, 23.429], [4.4, 2.712, 24.533], [0.901, 7.96, 24.53], [8.171, 1.537, 17.38], [7.899, 7.961, 24.53], [7.938, 2.511, 15.617], [0.988, 6.686, 20.814], [9.529, 0.002, 17.28], [7.899, 1.461, 22.948], [0.9, 2.71, 24.531], [0.785, 1.421, 20.823], [2.651, 9.109, 24.962], [4.457, 0.578, 18.975], [0.902, 4.182, 23.142], [0.896, 1.46, 22.947], [2.65, 3.86, 24.96], [9.649, 6.665, 24.901], [7.897, 6.711, 22.946], [10.058, 8.753, 15.372], [6.071, 8.921, 18.25], [6.148, 6.668, 24.9], [9.65, 3.856, 24.954], [9.582, 0.188, 21.321], [2.652, 0.047, 23.434], [9.502, 9.52, 19.426], [6.15, 1.419, 24.903], [6.15, 5.297, 23.43], [6.276, 2.885, 20.976], [9.692, 5.456, 21.292], [8.112, 6.745, 20.713], [4.592, 1.548, 20.822], [7.9, 9.434, 23.143], [6.15, 0.048, 23.433], [9.651, 9.105, 24.954], [6.151, 3.859, 24.957], [9.888, 4.11, 19.474], [4.398, 6.709, 22.944], [6.182, 5.921, 21.102], [6.121, 0.313, 21.344], [7.778, 8.226, 19.349], [9.871, 7.959, 20.735], [4.4, 4.182, 23.143], [4.4, 7.959, 24.531], [1.294, 3.079, 19.813], [6.677, 2.484, 18.375], [7.9, 2.712, 24.531], [4.786, 2.11, 17.599], [7.758, 1.547, 20.894], [4.4, 9.432, 23.144], [2.644, 5.529, 21.333], [2.628, 4.263, 18.734], [4.252, 6.898, 20.745], [9.652, 0.047, 23.431], [0.904, 9.433, 23.144], [2.65, 5.297, 23.43], [7.9, 4.184, 23.142], [4.179, 3.147, 19.551], [2.796, 2.659, 17.437], [0.802, 0.022, 19.414], [4.199, 8.502, 17.543], [2.465, 5.322, 16.96], [9.65, 1.415, 24.903], [0.899, 6.708, 22.946], [0.154, 1.301, 14.848], [4.856, 8.86, 12.266], [10.404, 8.289, 17.893], [9.47, 2.966, 17.938], [6.585, 3.489, 12.691], [1.687, 10.044, 16.718], [2.441, 7.968, 20.322], [6.502, 7.285, 13.869], [6.61, 7.416, 17.011], [7.386, 9.328, 14.141], [5.296, 4.224, 16.994], [8.198, 5.373, 19.183], [6.079, 4.443, 19.28], [5.11, 8.468, 20.009], [8.704, 1.875, 13.004], [9.39, 10.3, 13.743], [2.259, 1.685, 15.474], [4.182, 5.77, 19.049], [5.566, 10.22, 14.98], [4.368, 6.54, 16.514], [8.891, 6.945, 16.489], [9.453, 2.693, 20.809], [8.025, 0.418, 19.257], [6.387, 4.042, 15.046], [2.787, 9.597, 18.833], [4.416, 4.449, 12.264], [9.819, 3.194, 14.554], [3.065, 8.166, 13.502], [2.25, 6.514, 14.755], [5.058, 5.534, 14.172], [6.485, 0.034, 16.991]]}, "structure_after_r2SCAN": {"cell_angstrom": [10.5, 10.5, 30.0], "elements": "O O O O Si O O Si O O O Si O O Si O O Si O O O O O O O O O O Si O Si O Si O O Si O Si O O O O Si O Si O O Si O O Si Si Si O O Si O O O O O Si Si O Si Si O Si Si Si O O O O O O O O O O Hf Hf Hf Hf Hf O Hf O O Hf Hf O O O O O O O O Hf O O O Hf Hf O Hf O O Hf Hf O Hf O O Hf O O O O O O Hf O O Hf Hf Hf O O Hf Hf Hf O Hf O O O O O O O O O O O O O O O Ho O O O O Ho O O Ho Ho O Ho Ho Ho O O Ho Ho Ho Ho Ho O O O", "tags": "010000101011000010001100101101100111011101101010101010001111111000110110212121212221211122121222221122121221111222212111122112112111222211111221111111111111111111111111111111", "positions_angstrom": [[1.927, 1.31, 7.434], [6.492, 7.097, 11.472], [3.949, 4.829, 5.663], [0.362, 1.265, 5.313], [1.901, 1.433, 5.801], [4.692, 8.739, 5.178], [8.685, 5.586, 11.31], [2.369, 4.428, 5.792], [1.678, 3.897, 14.757], [0.579, 6.617, 7.236], [4.891, 8.147, 14.468], [9.588, 4.368, 10.656], [9.398, 4.539, 7.014], [5.057, 4.369, 7.863], [8.849, 8.543, 5.858], [2.846, 0.21, 5.286], [10.618, 9.461, 11.918], [0.757, 1.27, 8.55], [10.086, 7.746, 5.137], [2.122, 8.178, 5.658], [8.511, 3.152, 10.616], [0.264, 3.898, 11.695], [7.41, 8.107, 5.225], [7.438, 3.297, 8.239], [5.336, 2.632, 9.748], [5.612, 6.641, 6.472], [4.901, 7.969, 9.41], [3.132, 0.087, 13.572], [5.364, 5.053, 6.432], [10.807, 5.7, 15.955], [3.201, 1.319, 12.513], [6.166, 9.104, 7.297], [8.04, 3.655, 6.762], [3.725, 2.621, 13.325], [10.317, 4.954, 9.319], [8.97, 8.134, 9.008], [9.86, 1.13, 7.746], [1.787, 5.432, 15.358], [1.699, 1.731, 11.956], [0.924, 2.534, 9.554], [2.357, 2.89, 5.239], [8.793, 9.553, 9.823], [7.375, 6.12, 10.517], [6.804, 4.389, 5.951], [0.635, 9.553, 16.386], [1.598, 4.3, 7.248], [3.92, 6.631, 11.644], [5.981, 8.136, 5.989], [6.79, 1.15, 11.236], [1.528, 5.65, 5.038], [5.42, 1.135, 10.372], [9.491, 1.085, 6.158], [6.075, 3.789, 8.961], [8.904, 10.156, 5.707], [3.611, 9.394, 7.484], [0.962, 7.053, 5.719], [4.077, 1.005, 11.214], [10.471, 7.914, 9.652], [7.877, 6.969, 9.274], [0.85, 10.454, 9.506], [6.329, 4.967, 10.078], [7.687, 2.38, 11.846], [4.936, 7.721, 11.025], [8.875, 8.168, 7.432], [4.966, 9.235, 8.376], [0.256, 5.11, 7.752], [2.847, 3.935, 10.96], [1.557, 3.04, 10.988], [3.306, 9.262, 5.885], [10.4, 9.436, 10.346], [5.36, 0.059, 9.194], [8.444, 2.309, 5.938], [3.162, 6.933, 24.429], [3.205, 0.92, 20.791], [3.158, 1.684, 24.432], [8.199, 5.958, 14.697], [6.66, 9.373, 24.488], [1.387, 5.74, 18.748], [4.907, 1.723, 22.478], [4.812, 1.514, 15.508], [10.161, 5.562, 22.957], [4.91, 2.977, 24.062], [1.411, 8.225, 24.059], [8.63, 1.663, 16.988], [8.409, 8.226, 24.059], [8.433, 2.716, 15.3], [1.491, 6.96, 20.337], [9.974, 0.081, 16.952], [8.409, 1.726, 22.477], [1.41, 2.975, 24.06], [1.291, 1.663, 20.368], [3.161, 9.374, 24.491], [4.912, 0.816, 18.582], [1.412, 4.447, 22.671], [1.406, 1.725, 22.476], [3.161, 4.125, 24.489], [10.159, 6.93, 24.43], [8.408, 6.976, 22.475], [10.428, 8.807, 15.116], [6.633, 9.145, 17.836], [6.658, 6.932, 24.429], [10.16, 4.121, 24.483], [10.093, 0.441, 20.855], [3.163, 0.312, 22.962], [10.026, 9.742, 19.038], [6.66, 1.684, 24.432], [6.66, 5.562, 22.958], [6.787, 3.149, 20.565], [10.183, 5.688, 20.809], [8.629, 6.937, 20.227], [5.089, 1.795, 20.39], [8.41, 9.699, 22.672], [6.66, 0.312, 22.962], [10.161, 9.37, 24.483], [6.661, 4.124, 24.486], [10.397, 4.312, 19.016], [4.908, 6.974, 22.472], [6.697, 6.146, 20.629], [6.626, 0.568, 20.89], [8.385, 8.312, 18.716], [10.33, 8.192, 20.356], [4.91, 4.447, 22.672], [4.91, 8.224, 24.059], [1.787, 3.338, 19.413], [7.165, 2.621, 18.031], [8.411, 2.977, 24.06], [5.205, 2.345, 17.214], [8.25, 1.798, 20.41], [4.91, 9.697, 22.673], [3.152, 5.777, 20.842], [3.122, 4.53, 18.379], [4.77, 7.129, 20.284], [10.162, 0.312, 22.96], [1.414, 9.698, 22.673], [3.161, 5.562, 22.959], [8.41, 4.448, 22.67], [4.674, 3.415, 19.182], [3.231, 2.891, 17.123], [1.323, 0.268, 18.972], [4.778, 8.933, 16.967], [2.937, 5.491, 16.565], [10.161, 1.68, 24.432], [1.409, 6.973, 22.475], [0.438, 1.303, 14.595], [4.758, 9.022, 11.896], [11.019, 8.446, 17.616], [9.967, 3.002, 17.642], [6.702, 3.434, 12.629], [2.127, 10.193, 16.353], [2.976, 8.204, 19.829], [6.858, 7.373, 13.737], [6.975, 7.605, 16.506], [7.546, 9.421, 13.928], [5.777, 4.358, 16.68], [8.704, 5.578, 18.66], [6.583, 4.617, 18.866], [5.655, 8.681, 19.539], [8.855, 1.765, 12.768], [9.577, 10.287, 13.602], [2.55, 1.822, 15.282], [4.721, 6.032, 18.572], [5.678, 10.132, 14.916], [4.805, 6.67, 16.165], [9.275, 7.072, 16.376], [9.947, 2.948, 20.398], [8.442, 0.508, 18.866], [6.927, 4.226, 14.795], [3.289, 9.83, 18.363], [4.453, 4.484, 12.327], [10.205, 3.13, 14.045], [3.149, 8.258, 13.243], [2.378, 6.538, 14.324], [5.404, 5.593, 14.079], [7.012, 0.213, 16.583]]}, "notes_on_the_results": {"known_limit": "Where our DFT code holds a lanthanide's 4f shell in the core, it uses pslibrary's PAW files with an added f projector. That projector was set by agreement with VASP, so a repeat in VASP isn't wholly independent. "}, "run_times": ["melt and quench of 2 cells with the learned potential PET-MAD, 64 runs (174 atoms): 2,765 to 5,926 s each on 4 vCPUs (AMD EPYC, Intel Xeon).", "r²SCAN relaxation in our DFT code, 128 runs (174 atoms): 174 to 1,104 s each on 16 vCPUs (AMD EPYC, Intel Xeon).", "HSE06 single point in our DFT code, 4 runs (174 atoms): 585 to 1,023 s each on 16 vCPUs (AMD EPYC, Intel Xeon)."]}